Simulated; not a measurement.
{"formula": "La3Ni3Al2", "space_group": "Pnma", "property": "plasma frequency and Fermi velocity", "method": {"name": "r²SCAN", "program": "The DFT code and BoltzTraP2 26.3.1", "known_error": "In our tests on 28 metals, its plasma frequencies missed the measured ones by 13% in the median and were mostly too high, most of all in the magnets Fe and FeSn, at 1.7 and 2.6 times the measured."}, "notes": ["BoltzTraP2 interpolated the bands from 2541 irreducible k-points. The sums over the Fermi surface are at 300 K, without spin–orbit coupling. The plasma frequency is Drude's, unscreened. All electrons are taken to have one mean free path λ, which isn't calculated. Correlations that make electrons heavier are left out."], "values": {"plasma_frequency_eV": 2.01, "rms_fermi_velocity_1e5_m_per_s": 2.13, "resistivity_times_mean_free_path_1e-16_ohm_m2": 27.5, "lowest_plasma_frequency_eV": 1.81, "highest_plasma_frequency_eV": 2.31, "resistivity_times_mean_free_path_along_best_axis_1e-16_ohm_m2": 22.5, "resistivity_times_mean_free_path_along_worst_axis_1e-16_ohm_m2": 32.8}, "structure": {"cell": {"a": 7.793, "b": 13.818, "c": 6.466}, "sites": [["La", "4c", 0.1064, 0.25, 0.1197], ["La", "8d", 0.031, 0.6054, 0.3454], ["Ni", "4c", 0.2701, 0.25, 0.5491], ["Ni", "8d", 0.1158, 0.0473, 0.0996], ["Al", "8d", 0.1861, 0.5831, 0.8663]], "relaxed_in": "r²SCAN", "starting_structure": "a calculated one from the Alexandria database"}, "ground_state": {"method": "r²SCAN", "program": "dft", "energy_above_hull_meV_per_atom": 12, "magnetic_order": "none"}, "notes_on_the_results": {"notes": ["The plasma frequency is 2.31 eV along a, 1.88 along b and 1.81 along c, with a root mean square of 2.01. On their own k-mesh, these sums have 0.74 states per eV and atom at the Fermi level.", "The resistivity times λ is 22.5 × 10⁻¹⁶ Ω m² along a, 29.5 along c and 32.8 along b, with a harmonic mean of 27.5."]}, "run_times": {"this_property": ["r²SCAN single point with band energies, 18 runs (32 atoms, 90 k-points): from 35 s (bands at 28 k-points) to 7.0 min (bands at 424 k-points) on 16 vCPUs, summing to 45 min.", "BoltzTraP2, band interpolation and Boltzmann transport, 6 runs (32 atoms, 15 bands): from 2 s (28 irreducible k-points) to 39 s (2,541 irreducible k-points) on 4 vCPUs (AMD EPYC), summing to 55 s.", "Together these used 12 vCPU-hours."]}}